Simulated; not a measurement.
{"formula": "Ag5SnSe6", "space_group": "C2/m", "property": "plasma frequency and Fermi velocity", "method": {"name": "r²SCAN", "program": "The DFT code and BoltzTraP2 26.3.1", "known_error": "In our tests on 28 metals, its plasma frequencies missed the measured ones by 13% in the median and were mostly too high, most of all in the magnets Fe and FeSn, at 1.7 and 2.6 times the measured."}, "notes": ["BoltzTraP2 interpolated the bands from 1642 irreducible k-points. The sums over the Fermi surface are at 300 K, without spin–orbit coupling. The plasma frequency is Drude's, unscreened. All electrons are taken to have one mean free path λ, which isn't calculated. Correlations that make electrons heavier are left out."], "values": {"plasma_frequency_eV": 2.6, "rms_fermi_velocity_1e5_m_per_s": 3.61, "resistivity_times_mean_free_path_1e-16_ohm_m2": 28.0, "lowest_plasma_frequency_eV": 2.34, "highest_plasma_frequency_eV": 2.86, "resistivity_times_mean_free_path_along_best_axis_1e-16_ohm_m2": 24.7, "resistivity_times_mean_free_path_along_worst_axis_1e-16_ohm_m2": 32.8}, "structure": {"cell": {"a": 6.942, "b": 11.684, "c": 6.893, "beta": 110.87}, "sites": [["Ag", "2a", 0, 0, 0], ["Ag", "4g", 0, 0.347, 0], ["Ag", "4h", 0, 0.1736, 0.5], ["Sn", "2d", 0, 0.5, 0.5], ["Se", "4i", 0.2254, 0, 0.7127], ["Se", "8j", 0.2191, 0.3372, 0.7621]], "relaxed_in": "r²SCAN", "starting_structure": "a calculated one from the Alexandria database"}, "ground_state": {"method": "r²SCAN", "program": "dft", "energy_above_hull_meV_per_atom": 24, "magnetic_order": "none"}, "notes_on_the_results": {"notes": ["The plasma frequency is 2.86 eV along b, 2.59 at 6° from the normal to the bc plane and 2.34 at 6° from c, with a root mean square of 2.60. On their own k-mesh, these sums have 0.43 states per eV and atom at the Fermi level.", "The resistivity times λ is 24.7 × 10⁻¹⁶ Ω m² along b, 27.7 at 7° from a and 32.8 at 7° from the normal to the ab plane, with a harmonic mean of 28.0."]}, "run_times": {"this_property": ["r²SCAN single point with band energies, 8 runs (12 atoms, 192 k-points): from 11 s (bands at 84 k-points) to 79 s (bands at 821 k-points) on 16 vCPUs, summing to 5.1 min.", "BoltzTraP2, band interpolation and Boltzmann transport, 4 runs (12 atoms, 4 bands): from 2 s (84 irreducible k-points) to 11 s (1,642 irreducible k-points) on 4 vCPUs (Intel Xeon), summing to 18 s.", "Together these used 83 vCPU-minutes."]}}